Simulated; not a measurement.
{"formula": "ZnInGeAs3", "space_group": "Cm", "property": "surface energy and work function", "of": {"face": "(1 0 0)", "terminations": ["Zn, with As at 0.08 Å beneath it as cut", "InAs, with Ge at 2.09 Å beneath it as cut"]}, "method": {"name": "r²SCAN+rVV10 on a slab", "program": "dft", "known_error": "In our r²SCAN tests, work functions were 0.2 eV too low on average and up to 0.7 (37 faces of 16 crystals), and five elements' mean surface energies within 21% of measurement; compounds' are untested."}, "notes": ["The surface stress is rough: in our test on one face of a metal, it went from 0.8 to 1.9 N/m with the mesh and the thickness.", "The cut breaks 4.2 In–As (2.62 Å) and 4.2 Zn–As (2.46 Å) bonds per nm², for the two new faces together.", "The slab's two sides differ, so its energy and stress are their means, and any pair of numbers is in the order of the terminations.", "The slab is bare and stoichiometric. A learned potential (PET-OMat) chose its cut and starting positions, from which r²SCAN+rVV10 relaxed it, with its middle held. A reconstruction may have been missed, and no other thickness was tried."], "caution": "The crystal's structure or ground state is in some doubt; see the notes after the results.", "values": {"mean_surface_energy_J_per_m2": 0.81, "work_function_eV": [5.36, 3.91], "mean_tensile_surface_stress_averaged_over_directions_N_per_m": 0.1, "outer_atoms_move_out_from_slab_middle_A": [{"Zn": -0.46}, {"In": -0.5, "As": 0.19}]}, "structure": {"cell": {"a": 13.531, "b": 4.082, "c": 5.804, "beta": 115.29}, "sites": [["Zn", "2a", 0, 0, 0], ["In", "2a", 0.3321, 0, 0.3172], ["Ge", "2a", 0.662, 0, 0.6373], ["As", "2a", 0.1545, 0, 0.8793], ["As", "2a", 0.5065, 0, 0.229], ["As", "2a", 0.8328, 0, 0.5982]], "relaxed_in": "r²SCAN+rVV10", "starting_structure": "a calculated one from the Alexandria database", "slab": {"atoms": 18, "thickness_A": 18.4, "surface_cell": {"a": 4.08, "b": 5.8, "gamma": 90.0}}}, "ground_state": {"method": "r²SCAN+rVV10", "program": "dft", "energy_above_hull_meV_per_atom": 26, "magnetic_order": "none"}, "notes_on_the_results": {"notes": ["The remaining notes are on the crystal's structure and ground state.", "The ground state's bands, in r²SCAN+rVV10, touch or overlap only slightly, and that functional can close a real gap."]}, "run_times": {"this_property": ["The learned potential PET-OMat, first guess at the structure, which DFT may not use (6 atoms): 10 s on 4 vCPUs (AMD EPYC).", "The learned potential PET-OMat, screening and relaxations of candidate slabs, 4 runs (at most 112 atoms): from 34 s (1 face) to 2.5 min (15 faces) on 16 vCPUs (Intel Xeon), summing to 4.9 min.", "r²SCAN+rVV10 relaxation in a fixed cell (18 atoms, 63 k-points, cell with vacuum, 5 steps): 3.8 min on 4 vCPUs (Intel Xeon Platinum 8259CL).", "r²SCAN+rVV10 relaxation in a fixed cell, 4 runs (36 atoms, 30 k-points, cell with vacuum): from 1.8 min (6 steps) to 4.2 min (9 steps) on 16 vCPUs (AMD EPYC), summing to 11 min.", "r²SCAN+rVV10 single point, 7 runs: from 47 s (12 atoms, 728 k-points) to 2.8 min (36 atoms, 56 k-points, cell with vacuum) on 16 vCPUs (AMD EPYC), summing to 12 min.", "r²SCAN+rVV10 single point (6 atoms, 1,540 k-points): 2.7 min on 4 vCPUs (Intel Xeon Platinum 8259CL).", "r²SCAN+rVV10 single point with band energies, 2 runs (36 atoms, 56 k-points, bands at 20 k-points, cell with vacuum): 3.3 to 3.6 min each on 16 vCPUs (AMD EPYC).", "Together these used 9.9 vCPU-hours.", "These runs were for 5 cuts of its faces together."]}}